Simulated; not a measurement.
{"formula": "Cu3N", "space_group": "Pm-3m", "property": "relaxed structure and ground state", "method": {"name": "r²SCANh", "program": "dft", "in_general": "The crystal is relaxed with density functional theory in a plane-wave PAW code, using r²SCANh, a hybrid of r²SCAN with a tenth of exact exchange, with spin. DFT starts from a learned potential's guess (PET-MAD or PET-OMat) where that lies near the starting structure, and from the starting structure too where the guess goes far. A few collinear magnetic orders are tried wherever a moment survives, and the relaxation keeps the starting symmetry unless such an order lowers it. All this is at 0 K, for perfectly ordered crystals, without zero-point energy, spin–orbit coupling, a Hubbard U or long-range dispersion forces. Here r²SCAN relaxes each crystal first and searches its magnetic orders. r²SCANh then relaxes it again on a coarser k-mesh, and its energy is corrected to the usual mesh by the change that r²SCAN shows between the two. That leaves an error of about 2 meV per atom in an insulator, and up to 20 in a metal. Where both functionals give a crystal no moments and a gap of over 0.15 eV, and r²SCAN shows that the coarser mesh displaces its structure, that is corrected in the same way."}, "values": {"volume_Å3_per_atom": 13.63, "density_g_per_cm3": 6.23, "formation_energy_eV_per_atom": 0.189, "band_gap_eV": 0.77, "least_direct_gap_eV": 1.44, "magnetic_order": "none"}, "structure": {"cell": {"a": 3.792}, "sites": [["Cu", "3c", 0, 0.5, 0.5], ["N", "1b", 0.5, 0.5, 0.5]], "relaxed_in": "r²SCANh", "starting_structure": "a measured one from the Crystallography Open Database", "before_relaxation": {"space_group": "Pm-3m", "cell": {"a": 3.814}, "sites": [["Cu", "3c", 0, 0.5, 0.5], ["N", "1b", 0.5, 0.5, 0.5]]}}, "measured": ["Measured at an unlisted temperature: a = 3.814 Å (Zachwieja and Jacobs, Journal of the Less-Common Metals 161, 175, 1990; COD 1536894). The relaxed volume is 1.7% smaller."], "notes_on_the_results": {"notes": ["Relaxed Cu₃N: space group Pm-3m, 4 atoms in the primitive cell, 13.63 Å³ per atom, 6.23 g/cm³", "Neighbours: Cu has 2 N at 1.90 Å (180° apart) and 8 Cu at 2.68 Å. N has 6 Cu at 1.90 Å [NCu₆ octahedron].", "Formation energy: 0.189 eV per atom, from fcc Cu (space group Fm-3m) and N₂ molecules.", "Magnetism: no moments. No lower state with moments came from a search in r²SCAN, or from a start with high spins in r²SCANh.", "r²SCAN had relaxed the crystal to 13.58 Å³ per atom.", "Band gap (r²SCANh): 0.77 eV, indirect, from R to M. The least direct gap is 1.44 eV, at a point near k = (0.5, 0.5, 0.25). On this structure r²SCAN's gap is 0.24 eV, and its least direct gap is 0.82 eV. Here k is in the reciprocal axes of the conventional cell."]}, "run_times": {"this_calculation": ["r²SCAN single point, 7 runs (4 atoms): from 3 s (864 k-points) to 5 s (686 k-points) on 4 vCPUs (AMD EPYC), summing to 28 s.", "r²SCAN relaxation (4 atoms, 500 k-points, 5 steps): 5 s on 4 vCPUs (AMD EPYC).", "r²SCANh single point, 3 runs (4 atoms): from 4 s (128 k-points) to 5 s (256 k-points) on 16 vCPUs (AMD EPYC), summing to 14 s.", "r²SCANh single point, 3 runs (4 atoms): from 5 s (128 k-points) to 9 s (128 k-points, spin-polarised) on 16 vCPUs, summing to 19 s.", "PBEsol+U single point (4 atoms, 54 k-points, spin-polarised): 3 s on 4 vCPUs (AMD EPYC).", "r²SCANh relaxation (4 atoms, 128 k-points, 5 steps): 7 s on 16 vCPUs (AMD EPYC).", "r²SCAN single point with band energies, 2 runs (4 atoms, 500 k-points): 3 s (bands at 13 k-points) and 4 s (bands at 85 k-points) on 4 vCPUs (AMD EPYC).", "r²SCANh single point with band energies (4 atoms, 256 k-points, bands at 1 k-point): 5 s on 16 vCPUs (AMD EPYC).", "Together these used 15 vCPU-minutes."]}}